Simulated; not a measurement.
{"formula": "TmNi2SbO6", "space_group": "R3", "property": "magnetic ground state among collinear orders", "method": {"name": "r²SCAN+U (U = 2.4 eV on Ni)", "program": "our DFT code", "known_error": "On oxides and halides with a U in our tests, it told rightly whether a magnet has a net moment or is an antiferromagnet in 158 of 184, missed measured ordered moments by 0.3 μB on average, and gave an order to 10 of 11 that really have none. Its competing phases and elements may have used any of our builds. Put on one zero, their energies agreed within 0.13 meV per atom in nine of ten, but about one magnetic run in fifty ended in another state."}, "notes": ["The moments are spins alone, and a site's is that within a sphere whose radius is about 0.4 of its atom's shortest bond.", "A label such as Ni1 counts that element's sites, in the structure's order.", "The values with spin–orbit coupling rest on a further run, with no atom moved and the spins started along c. All the others leave it out. That run, and the one without it on the same k-points, are VASP's in r²SCAN+U, since our DFT code can't add it with our PAW files that hold 4f electrons in the core. VASP's hold them there too.", "Tm is calculated as trivalent, with its 4f electrons held in the core, so their moment and levels are left out. Its PAW file is pslibrary's, regenerated with an added f projector that was set by agreement with VASP.", "Tm's empty 4f level may really lie below the conduction band, and narrow the gap.", "In our tests on oxides of divalent Mn or Ni, the gap in r²SCAN with a U was mostly too narrow, by up to 1.8 eV.", "The ground state's values with spin–orbit coupling are our DFT code's without it, plus the changes that VASP finds in r²SCAN+U, since our DFT code can't add it with our PAW files that hold 4f electrons in the core."], "caution": "Some of these results are doubtful; see the notes after them.", "structure": {"cell": {"a": 5.247, "c": 14.275}, "sites": [["Tm", "3a", 0, 0, 0], ["Ni", "3a", 0, 0, 0.2046], ["Ni", "3a", 0, 0, 0.7103], ["Sb", "3a", 0, 0, 0.5096], ["O", "9b", 0.0091, 0.3552, 0.7771], ["O", "9b", 0.0547, 0.6869, 0.2697]], "relaxed_in": "r²SCAN+U (U = 2.4 eV on Ni)", "starting_structure": "a calculated one from the Alexandria database"}, "values": {"magnetic_order_without_4f_moments": "ferrimagnetic", "kind_of_order_is_decided_in_this_method": true, "net_moment_without_4f_moments_μB_per_formula_unit": 0.0, "site_moments_without_4f_moments_μB": {"Ni1": 1.67, "Ni2": -1.68}, "with_spin_orbit": {"sizes_of_spin_moments_without_4f_moments_μB": {"Ni": 1.69}}, "without_it_on_the_same_k_points": {"sizes_of_spin_moments_without_4f_moments_μB": {"Ni": 1.69}}, "list_of_orders": [{"order": "the ground state's order (spins opposed in all of the Ni1–Ni2 pairs at 3.81 Å and all at 3.90 Å)", "energy_meV_per_magnetic_atom": -20}, {"order": "spins opposed in none of the Ni1–Ni2 pairs at 3.81 Å and all at 3.90 Å", "energy_meV_per_magnetic_atom": -16.8}, {"order": "spins opposed in 2/3 of the Ni1–Ni2 pairs at 3.81 Å and 2/3 at 3.90 Å", "energy_meV_per_magnetic_atom": -13.7}, {"order": "spins opposed in 1/3 of the Ni1–Ni2 pairs at 3.81 Å and 2/3 at 3.90 Å", "energy_meV_per_magnetic_atom": -12.6}, {"order": "parallel spins", "energy_meV_per_magnetic_atom": 0}]}, "ground_state": {"method": "r²SCAN+U", "program": "our DFT code", "energy_above_hull_meV_per_atom": 27}, "notes_on_the_results": {"notes": ["By their coarse meshes of k-points, the list's energies can be several meV off.", "Its opposed Ni moments are equal, as in an antiferromagnet, and it counts as ferrimagnetic only because no symmetry relates their sites. Spins are opposed in all of the Ni1–Ni2 pairs at 3.80 Å and in all at 3.90 Å.", "This is the lowest state found from nine collinear starts. The list's distances and energies, per Ni, are from rougher runs with fewer k-points, on the structure relaxed from parallel spins. With the two compared states relaxed and with the full k-points, this state lies 22 meV per Ni below parallel spins. The list leaves out further states, from −8.1 up."]}}